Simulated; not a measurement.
{"formula": "Ba2SrTe2", "space_group": "P4/mbm", "property": "relaxed structure and formation energy", "method": {"name": "r²SCAN+rVV10", "program": "dft"}, "notes": ["A learned potential took the relaxation's first steps, and DFT finished it. No distortion of lower symmetry was looked for, except any that an order of spins or orbitals brings, so the crystal may be unstable against one.", "The values with spin–orbit coupling rest on a further run, with no atom moved. All the others leave it out.", "The hull is built from a list of measured and predicted phases of these elements, in the same method. Most of those were relaxed by a learned potential and then loosely by DFT, which in a few left the potential's cell as it was.", "The states at the Fermi level are averaged over about 0.1 eV.", "The formation energy is relative to bcc Ba, fcc Sr (ferromagnetic in r²SCAN+rVV10, unlike the real metal; the moments lower that metal by about 8 meV per Sr atom) and trigonal Te.", "Our list of phases has no other structure of this formula, so none was compared."], "values": {"formation_energy_eV_per_atom": -1.645, "energy_above_hull_meV_per_atom": 47, "cohesive_energy_eV_per_atom": 3.93, "band_gap_eV": 0.0, "states_at_fermi_level_per_eV_per_atom": 0.19, "unenhanced_sommerfeld_coefficient_mJ_per_K2_per_mol_of_atoms": 0.46, "density_g_per_cm3": 5.15, "volume_Å3_per_atom": 39.84, "magnetic_order": "none", "formation_energy_with_spin_orbit_eV_per_atom": -1.639, "band_gap_with_spin_orbit_eV": 0.0, "states_at_fermi_level_with_spin_orbit_per_eV_per_atom": 0.19, "dimensions_of_bonding": 3, "is_polar": false, "nearest_neighbours_Å": {"Sr–Te": 3.44, "Ba–Te": 3.46}, "neighbours": {"Ba": "6 Te (2 at 3.46 and 4 at 3.68 Å) [distorted BaTe₆ trigonal prism]", "Sr": "4 Te at 3.44 Å [SrTe₄ square]", "Te": "2 Sr at 3.44 Å and 6 Ba (2 at 3.46 and 4 at 3.68 Å)"}, "shortest_distances_of_other_pairs_Å": {"Ba–Ba": 3.88}, "lowest_mixture_of_other_formulas": [{"formula": "BaTe", "space_group": "Fm-3m", "share_of_atoms": 0.778, "formation_energy_eV_per_atom": -2.114, "structure_is_from": "the Materials Project"}, {"formula": "BaSr17", "space_group": "C2/m", "share_of_atoms": 0.2, "formation_energy_eV_per_atom": -0.011, "structure_is_by_analogy": true}, {"formula": "SrTe", "space_group": "Fm-3m", "share_of_atoms": 0.022, "formation_energy_eV_per_atom": -2.04, "structure_is_from": "the Materials Project"}], "energy_above_that_mixture_meV_per_atom": 47}, "structure": {"cell": {"a": 9.113, "c": 4.797}, "sites": [["Ba", "4g", 0.1507, 0.6507, 0], ["Sr", "2b", 0, 0, 0.5], ["Te", "4h", 0.3444, 0.8444, 0.5]], "relaxed_in": "r²SCAN+rVV10", "before_relaxation": {"source": "a calculated one from the Alexandria database", "space_group": "P4/mbm", "cell": {"a": 9.219, "c": 4.833}, "sites": [["Ba", "4g", 0.1529, 0.6529, 0], ["Sr", "2b", 0, 0, 0.5], ["Te", "4h", 0.3458, 0.8458, 0.5]]}}, "notes_on_the_results": {"notes": ["Through its 6 Te, Ba shares faces with 3 Ba, edges with 6 Ba and 4 Sr, and corners with 8 Ba (Ba–Te–Ba 148°) and 4 Sr. Through its 4 Te, Sr shares edges with 8 Ba, and corners with 8 Ba and 4 Sr (Sr–Te–Sr 139°).", "No moments survive from a start with parallel spins.", "It has no gap, as the valence and conduction bands overlap, by at least 0.29 eV.", "With spin–orbit coupling it has no gap, as the valence and conduction bands overlap by at least 0.27 eV. Without it there is none, as they overlap by at least 0.29 eV. The two overlaps come from different k-points, so a change in them needn't all be the coupling's."], "on_the_method": {"known_error": "On compounds with a large volume per atom in our tests, it missed measured formation enthalpies by 0.06 eV per atom and volumes by 1.7% on average. Its competing phases and elements may have used any of our builds. Put on one zero, their energies agreed within 0.13 meV per atom in nine of ten, but about one magnetic run in fifty ended in another state."}}, "run_times": {"relaxation_and_ground_state": ["The learned potential PET-MAD, first guess at the structure, which DFT may not use (10 atoms): 15 s on 4 vCPUs (AMD EPYC).", "r²SCAN+rVV10 single point, 3 runs (10 atoms): from 12 s (80 k-points, light settings) to 18 s (80 k-points, spin-polarised, light settings) on 4 vCPUs (AMD EPYC), summing to 48 s.", "r²SCAN+rVV10 relaxation, 2 runs (10 atoms): 12 s (216 k-points, 2 steps) and 15 s (90 k-points, 6 steps) on 16 vCPUs (AMD EPYC).", "r²SCAN+rVV10 single point with band energies, 2 runs (10 atoms, 108 k-points): 12 s (bands at 77 k-points) and 16 s (bands at 214 k-points) on 16 vCPUs (AMD EPYC).", "r²SCAN+rVV10 single point with band energies, 2 runs (10 atoms, 108 k-points): 14 s (bands at 5 k-points) and 17 s (bands at 12 k-points) on 4 vCPUs (AMD EPYC).", "r²SCAN+rVV10 single point with density of states (10 atoms, 54 k-points, 432-point k-mesh for the density of states): 9 s on 16 vCPUs (AMD EPYC).", "r²SCAN+rVV10+SOC single point with density of states (10 atoms, 54 k-points, 432-point k-mesh for the density of states): 30 s on 16 vCPUs (AMD EPYC).", "r²SCAN+rVV10+SOC single point with band energies (10 atoms, 54 k-points, bands at 13 k-points): 14 s on 16 vCPUs (AMD EPYC).", "Together these used 35 vCPU-minutes."]}}